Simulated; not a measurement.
{"step": "Al(CH3)3* + TiI4* → Al(CH3)3I* + TiI3*", "face": "Al₃Ti(110)", "about": "Part of a network of reactions for the thermal atomic layer deposition of Al3Ti on itself. The slab was cut from the crystal at rev-vdW-DF2's lattice (a = 3.833, c = 8.610 Å), and is 8.1 Å thick, with its lowest 57% of atoms held and Al outermost. In rev-vdW-DF2 it had the lowest surface energy of 23 endings of 9 low-index faces that aren't polar, each in its smallest cell, at chemical potentials midway between those of the film's equilibria with its two neighbouring solids. In rev-vdW-DF2's tests of this slab with Cl, CO and an adatom, a finer k-mesh than the energies' moved an energy of adsorption by up to 0.03 eV (1.9%), a wider cell (where the site was the same) by 0.007 eV (0.5%), and more held layers by 0.07 eV (4.5%), where the percentages are of those energies' mean size.", "method": "Plane-wave PAW DFT in our DFT code. rev-vdW-DF2 made the structures and vibrations, from starts that learned potentials proposed, and r²SCAN+rVV10, optB88-vdW and RPBE are single points on those structures. optB88-vdW is close kin to rev-vdW-DF2, so their agreement shows little, and RPBE has no dispersion, so it binds large fragments too weakly. A star marks what is adsorbed. Each fragment is alone in its cell on a clean face, where a film that grows is crowded and rough. Energies are electronic, with no zero-point energy unless they say so. The slab is Al66Ti18, with its lowest 48 atoms held, in a cell of 1.40 nm² by 27.5 Å, with a dipole correction. Its k-mesh is 2×2 shifted for structures and 3×3 shifted for energies, which are extrapolated from a Gaussian smearing of 0.2 eV. Each energy had a search for lower electronic states. rev-vdW-DF2's also tested for a magnet, and the other methods have spin only where it found one. Wavenumbers are with the slab held still, so by the reduced mass the stretch of a bond to one of its atoms is too low, by up to about half where that atom is much the lighter. Reactants and products are each at their lowest found, and apart, from runs that aren't among those timed here. For a metal complex that any cycle doses, a whole silane, H2, O2, O3 and N2O, that is only among the forms in which it lands from the gas. Atoms count as bonded within 1.22 times the sum of their covalent radii plus 0.1 Å, and hollows of different stacking aren't told apart.", "search": "The learned potential PET-MAD began 36 scans and 80 guesses with the bonds half made, and refined the lowest. Another learned potential climbed from 32 copies of the lowest tops. DFT tried 1 of the lowest paths, and a lower one may exist. Moves between sites and conformers are taken to be faster than the step. One calculator jumped between all these structures, which is the likely cause of any warning on its trajectory's energy.", "known_errors": ["Against 15 barriers of small molecules on Ru, Rh, Ir and NiAl, derived from measurements (three are those of functionals that match molecular beams, one of them RPBE), the mean absolute error was 0.41 eV (46% of the mean size) in rev-vdW-DF2, 0.50 (55%) in r²SCAN+rVV10, 0.35 (39%) in optB88-vdW and 0.16 (18%) in RPBE. On average rev-vdW-DF2 put the 7 from the gas 0.56 eV (77%) too low, the 5 splittings on the surface 0.29 eV (31%) too low and the 3 recombinations 0.28 eV (22%) too high. In rev-vdW-DF2, 29 differences between them of over 0.2 eV (0.87 on average) were 58% off, and 86% had the right sign. So rev-vdW-DF2 missed our pass mark (0.2 eV and 25%, with differences under 50% off and 85% right in sign). RPBE met it. Trends between faces are barely tested. No measured case had a halogen, a precursor or a large ligand, or was on Mo or a silicide.", "In all 26 whole reactions that were checked against tabulated enthalpies (of metal halides, carbonyls and RuO₄), all four methods put the way from the gaseous precursor to the film too far uphill, by a mean 1.6 to 1.9 eV a molecule (47% to 57% of the mean size). Their spread doesn't show this error, and how it's shared among the steps is unknown.", "A random 162 steps were searched again on PET-MAD alone, about three times as hard and from another seed. In rev-vdW-DF2 its top was over 0.1 eV lower (about 14% of a typical barrier) in 24, and that much higher in 11. Only 10 of the lower ones were converged saddles that lead to the products, and those were at most 0.5 eV lower.", "As a test of the program alone, VASP made r²SCAN+rVV10 single points on the same structures for 1099 steps of smaller fragments without spin. Its barriers differed from our DFT code's by a mean 0.004 eV (0.6% of their mean size), and by at most 0.03."], "outcome": "On the lowest proposed path DFT couldn't converge this step's saddle, so the barrier is only an estimate, which may be too high or too low. The top is no stationary point: DFT relaxed it with its reacting coordinates held where PET-MAD's path was highest, and with springs on any other bond within the adsorbate that was about to part. Its distances from the slab were held too, as a first relaxation slid away from that point or was otherwise unsound. ", "reaction_energy_eV": {"rev-vdW-DF2": 0.27, "r²SCAN+rVV10": 0.47, "optB88-vdW": 0.14, "RPBE": -0.08, "range": "0.55 eV, 229% of their mean size (0.33 eV without RPBE)", "signs": "differ, but only by RPBE's"}, "in_rev-vdW-DF2": {"apart": {"Al(CH3)3*": "Al to 2 Al and 1 Ti; C to 1 Al (×2)", "TiI4*": "Ti to 4 Al and 1 Ti; I to 1 Al (×4)", "Al(CH3)3I*": "I to 1 Al", "TiI3*": "Ti to 4 Al and 1 Ti; I to 1 Al (×2); I to 2 Al"}, "at_the_top": {"bonds_to_the_slab_Å": {"Al1–Al(s)": [2.65, 2.67, 3.04], "C2–Al(s)": [2.39], "C10–Al(s)": [2.35], "I15–Al(s)": [3.1], "I16–Al(s)": [2.93], "I17–Al(s)": [3.11, 3.13]}, "own_bonds_Å": {"Al1–C2": 2.05, "Al1–C6": 1.96, "Al1–C10": 2.06, "Ti14–I15": 2.68, "Ti14–I16": 2.72, "Ti14–I17": 2.73, "Ti14–I18": 2.6}, "bader_charge_e": -1.25, "bader_charges_e": {"Al1": 2.0, "C2": -0.88, "C6": -0.72, "C10": -0.89, "Ti14": 1.39, "I15": -0.57, "I16": -0.6, "I17": -0.59, "I18": -0.48}, "work_function_eV": {"clean": 4.3, "with_it": 4.62}, "moment_of_the_cell_μB": 0.98, "largest_move_of_a_slab_atom_Å": 0.14}}, "doubts": ["Some of these results are doubtful; see the notes after them."], "notes_on_the_results": {"doubts": ["TiI4* has a moment in r²SCAN+rVV10 that differs from rev-vdW-DF2's by over 2 μB, so that energy may include the slab's own magnetism."]}, "run_times": ["a search for a fragment's poses with the learned potential PET-MAD (97 atoms): 842 s on 16 vCPUs (AMD EPYC).", "a search for a step's saddles with the learned potential PET-MAD (102 atoms): 4,916 s on 16 vCPUs (Intel Xeon).", "rev-vdW-DF2 search for a saddle and its ends in our DFT code, with the learned potential PET-MAD choosing the steps (102 atoms): 9,375 s on 16 vCPUs (AMD EPYC).", "rev-vdW-DF2 relaxation of a slab in our DFT code (84 atoms): 22 s on 16 vCPUs (AMD EPYC).", "rev-vdW-DF2 single point on a slab in our DFT code, with a search for lower electronic states, 2 runs (84 atoms): 15 to 220 s each on 16 vCPUs (AMD EPYC).", "r²SCAN+rVV10 single point on a slab in our DFT code, with a search for lower electronic states (84 atoms): 85 s on 16 vCPUs (AMD EPYC).", "optB88-vdW single point on a slab in our DFT code, with a search for lower electronic states (84 atoms): 29 s on 16 vCPUs (AMD EPYC).", "RPBE single point on a slab in our DFT code, with a search for lower electronic states (84 atoms): 21 s on 16 vCPUs (AMD EPYC).", "searches for saddles and their ends with a learned potential, and not DFT (102 atoms): 31 s on one shared H100.", "rev-vdW-DF2 relaxation of a held top in our DFT code, with the learned potential PET-MAD choosing the steps (102 atoms): 91 s on 16 vCPUs (AMD EPYC).", "rev-vdW-DF2 single point on a slab in our DFT code, with a search for lower electronic states (102 atoms): 411 s on 32 vCPUs (Intel Xeon).", "r²SCAN+rVV10 single point on a slab in our DFT code, with a search for lower electronic states (102 atoms): 624 s on 32 vCPUs (AMD EPYC).", "optB88-vdW single point on a slab in our DFT code, with a search for lower electronic states (102 atoms): 242 s on 32 vCPUs (Intel Xeon).", "RPBE single point on a slab in our DFT code, with a search for lower electronic states (102 atoms): 98 s on 32 vCPUs (AMD EPYC).", "rev-vdW-DF2 force constants of an adsorbate by finite differences in our DFT code, 3 runs (102 atoms): 981 to 2,986 s each on 16 vCPUs (AMD EPYC, Intel Xeon)."]}